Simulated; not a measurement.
{"formula": "TiCrB4", "space_group": "Immm", "property": "relaxed structure and formation energy", "method": {"name": "r²SCAN", "program": "dft", "known_error": "On magnetic metals in our tests, it missed measured formation enthalpies by 0.08 eV per atom and volumes by 2% on average. Its competing phases and elements may have used any of our builds. Put on one zero, their energies agreed within 0.13 meV per atom in nine of ten, but about one magnetic run in fifty ended in another state."}, "notes": ["A learned potential took the relaxation's first steps, and DFT finished it. No distortion of lower symmetry was looked for, except any that an order of spins or orbitals brings, so the crystal may be unstable against one.", "The hull is built from a list of measured and predicted phases of these elements, in the same method. Most of those were relaxed by a learned potential and then loosely by DFT, which in a few left the potential's cell as it was.", "In our tests the cohesive energies of 22 transition metals missed by 0.4 eV per atom on average, and a compound carries its elements' errors in proportion.", "The states at the Fermi level are averaged over about 0.1 eV.", "r²SCAN puts the magnetic metals Cr, Fe and Co too low in energy beside many of their compounds, so one that has been made can seem unstable, most of all where that element is among its competing phases. In our tests, the formation energies of CoSb, Co₂P, Zr₂Co, HfCo₂, FeGe, FeSi and Cr₃Si lay about 0.1 to 0.2 eV per atom above measured ones, but those of Pt's alloys with Cr or Fe (CrPt₃, FePt, FePt₃ and Fe₃Pt) lay about as far below.", "r²SCAN can give a metal moments that are too large, or that the real one lacks, and can choose the wrong order."], "values": {"formation_energy_eV_per_atom": -0.71, "energy_above_hull_meV_per_atom": 23, "cohesive_energy_eV_per_atom": 6.2, "band_gap_eV": 0.0, "states_at_fermi_level_per_eV_per_atom": 0.19, "unenhanced_sommerfeld_coefficient_mJ_per_K2_per_mol_of_atoms": 0.45, "density_g_per_cm3": 4.85, "volume_Å3_per_atom": 8.17, "magnetic_order": "ferromagnetic", "kind_of_order_is_decided_in_this_method": true, "net_moment_μB_per_formula_unit": 1.84, "dimensions_of_bonding": 3, "is_polar": false, "nearest_neighbours_Å": {"B–B": 1.73, "Cr–B": 2.33, "Ti–B": 2.33}, "neighbours": {"Ti": "12 B (4 at 2.33 and 8 at 2.34 Å), 6 Cr (4 at 2.99 and 2 at 3.14 Å) and 2 Ti at 3.02 Å", "Cr": "12 B (4 at 2.33 and 8 at 2.34 Å), 6 Ti (4 at 2.99 and 2 at 3.14 Å) and 2 Cr at 3.02 Å", "B": "3 B (1 at 1.73 and 2 at 1.74 Å), 3 Ti (1 at 2.33 and 2 at 2.34 Å) and 3 Cr (1 at 2.33 and 2 at 2.34 Å)"}, "lowest_mixture_of_other_formulas": [{"formula": "CrB2", "space_group": "P6/mmm", "share_of_atoms": 0.5, "formation_energy_eV_per_atom": -0.351, "structure_is_from": "the Materials Project"}, {"formula": "TiB2", "space_group": "P6/mmm", "share_of_atoms": 0.5, "formation_energy_eV_per_atom": -1.115, "structure_is_from": "the Materials Project"}], "energy_above_that_mixture_meV_per_atom": 23}, "structure": {"cell": {"a": 3.019, "b": 5.169, "c": 6.281}, "sites": [["Ti", "2a", 0, 0, 0], ["Cr", "2c", 0.5, 0.5, 0], ["B", "8l", 0, 0.333, 0.2497]], "relaxed_in": "r²SCAN", "before_relaxation": {"source": "a calculated one from the Open Quantum Materials Database", "space_group": "Immm", "cell": {"a": 3.004, "b": 5.185, "c": 6.171}, "sites": [["Ti", "2a", 0, 0, 0], ["Cr", "2c", 0.5, 0.5, 0], ["B", "8l", 0, 0.3334, 0.2498]]}}, "notes_on_the_results": {"notes": ["The formation energy is relative to ω-Ti (lower in r²SCAN than its usual form), antiferromagnetic bcc Cr and α-rhombohedral B.", "Another structure of this formula, one from the Materials Project in space group P6/mmm, lies 9 meV per atom below the crystal. That structure has a formation energy of −0.719 eV per atom and 8.2 Å³ per atom, and is listed with 6 atoms in its primitive cell. On its own mesh of k-points, that structure's gap is zero in r²SCAN.", "Its electrons could fill whole bands, but these overlap the next by at least 1.34 eV."]}, "run_times": {"relaxation_and_ground_state": ["The learned potential PET-OMat, first guess at the structure, which DFT may not use (6 atoms): 8 s on 4 vCPUs (AMD EPYC).", "r²SCAN single point, 9 runs (6 atoms): from 7 s (192 k-points, spin-polarised) to 16 s (1,728 k-points, spin-polarised) on 4 vCPUs, summing to 99 s.", "r²SCAN single point, 11 runs (spin-polarised): from 8 s (12 atoms, 576 k-points, light settings) to 18 s (24 atoms, 288 k-points, light settings) on 16 vCPUs (AMD EPYC), summing to 2.1 min.", "r²SCAN relaxation, 4 runs (spin-polarised): from 10 s (12 atoms, 360 k-points, 6 steps) to 16 s (12 atoms, 924 k-points, 5 steps) on 16 vCPUs (AMD EPYC), summing to 52 s.", "r²SCAN single point with band energies (6 atoms, 1,728 k-points, bands at 698 k-points, spin-polarised): 11 s on 16 vCPUs (AMD EPYC).", "Together these used 58 vCPU-minutes."]}}